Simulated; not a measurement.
{"formula": "Rb2SeO4", "space_group": "Pnma", "property": "orbital make-up of the electronic states", "method": {"name": "r²SCAN, with Löwdin's projections of the states", "program": "our DFT code", "known_error": "In our tests on 61 crystals, our DFT code and VASP agreed within 0.05 eV on a centre and 1 point on a share nine times in ten, but another choice of orbitals often changes a share by 10 to 60% of itself, and typically moves a centre by 0.1 eV, or by 0.3 for an early metal's d and 0.7 for a metal's p."}, "notes": ["Our DFT code projects the states on free atoms' orbitals, made orthogonal by Löwdin's method, and our own script averages over energy, so counts and shares are approximate.", "A shell's centre is the mean energy of the middle 80% of its filled states, over all its element's atoms, and its marks are the means around their 10% and 90% points. Its count includes its share of the bonds, so a formally empty shell has one too.", "What a shell has below the lowest energy that is counted, as in the 2s bands of N, O and F, is left out, so its count can be short.", "Energies are from the valence-band top, and states are counted down to −12 eV, or −17 for Rb 4p. A shell may have gaps between its marks, so its centre is a mean and needn't be a level. Weight in a distant band can pull a mark far out, and the centre too.", "The shares of the highest filled and the lowest empty state are means over any states that are degenerate with them. Those within 0.3 eV can differ, since a flatter band nearby can outweigh that state.", "These states are calculated without spin–orbit coupling, which would split Rb 4p and Se 4p.", "The remaining notes are on the crystal's structure and ground state.", "The gap in r²SCAN is typically 20 to 30% too narrow, by our tests."], "caution": "Some of these results are doubtful; see the notes after them.", "structure": {"cell": {"a": 7.99, "b": 6.145, "c": 10.8}, "sites": [["Rb", "4c", 0.0107, 0.25, 0.2038], ["Rb", "4c", 0.3304, 0.25, 0.9111], ["Se", "4c", 0.2702, 0.25, 0.5791], ["O", "4c", 0.2001, 0.25, 0.435], ["O", "4c", 0.4759, 0.25, 0.5826], ["O", "8d", 0.1979, 0.0308, 0.6494]], "relaxed_in": "r²SCAN", "starting_structure": "a measured one from the Crystallography Open Database"}, "values": {"filled_shells": {"Rb 4p": {"electrons_per_atom": 6.0, "centre_eV": -8.27, "lower_mark_eV": -8.7, "upper_mark_eV": -7.8}, "Se 4p": {"electrons_per_atom": 1.4, "centre_eV": -4.68, "lower_mark_eV": -4.9, "upper_mark_eV": -4.0}, "O 2p": {"electrons_per_atom": 5.0, "centre_eV": -1.63, "lower_mark_eV": -5.2, "upper_mark_eV": -0.2}}, "shares_within_0.3_eV_of_the_valence_band_top_percent": {"O 2p": 99, "the rest": 1}, "shares_within_0.3_eV_of_the_conduction_band_bottom_percent": {"O 2p": 25, "the rest": 75}, "shares_of_the_highest_filled_state_percent": {"O 2p": 99, "the rest": 1}, "shares_of_the_lowest_empty_state_percent": {"O 2p": 22, "the rest": 78}}, "ground_state": {"method": "r²SCAN", "program": "our DFT code", "energy_above_hull_meV_per_atom": 0, "magnetic_order": "none"}, "notes_on_the_results": {"notes": ["The highest energy at which Rb 4p holds most of the states is −7.64 eV, and the next band begins 2.80 eV above that.", "The rest of the states lies in shells that aren't named, such as most elements' outer s, or in no orbital, as between the atoms. At the conduction-band bottom it is so large that the named shells are a poor description. Most metals' empty p shells aren't projected on, so their neighbours' counts and shares take in part of that weight.", "The remaining notes are on the crystal's structure and ground state.", "Learned potentials relaxed some other structures of this formula and put them higher, and DFT didn't calculate them, so one may still be lower."]}, "run_times": {"this_property": ["Our DFT code, r²SCAN single point with density of states (28 atoms, 48 k-points, 315-point k-mesh for the density of states): 43 s on 16 vCPUs (AMD EPYC)."]}}